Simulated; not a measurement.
{"property": "adsorption energy", "adsorbate": "ZnEt2", "adsorbate_name": "diethylzinc", "adsorbate_formula": "C4H10Zn", "surface": "a free monolayer of h-BN", "series": ["Adsorption of ZnEt2 on layered materials, changing the material"], "definition": "The energy of the slab with one adsorbate, less those of the relaxed clean slab and the free adsorbate, so that a negative one means binding. It has no zero-point, thermal or spin–orbit term.", "method": "Plane-wave PAW DFT, with a dipole correction and Gaussian smearing of 0.01 eV, extrapolated to none. r²SCAN+rVV10 relaxed the slabs at a cutoff of 570 eV with the Γ point. rev-vdW-DF2, RPBE-D3, HSE06-D3 and ωB97M-V are self-consistent single points on those structures, at 510 eV (570 for ωB97M-V). D3 is the dftd3 library's, with zero damping for RPBE and Becke–Johnson damping for HSE06. The free adsorbate is in a box, at Γ, relaxed from a conformer that the learned potential OrbMol chose. The DFT code's cutoffs are the middle of a smooth edge, and its single points have its search for lower electronic states. The slab's runs have no spin, and that with the adsorbate was tested for a magnetic state.", "slab": "The sheet has the bulk crystal's lattice, and one atom is held so that it can't drift. Its cell has 25 B and 25 N, and one adsorbate on one side, which is 0.74 per nm².", "search": "The learned potential PET-MAD with D3 and another learned potential proposed poses from 240 starts and 48 further moves. DFT took a few steps in 10 trials, and went on to relax 4. The search was for the whole molecule, and didn't look for its reactions, whose products may lie much lower. Starts were put in contact, so a barrier may lie between the gas and a structure here.", "known_errors": "Against 9 measured energies of hydrocarbons, N₂ and CO on graphite or graphene, r²SCAN+rVV10 passed our check. It missed them by 0.01 eV on average (3% of their mean), and changes between like cases by 0.02 eV (7%). The other methods' errors in the energies were 6% in rev-vdW-DF2 and 6% in RPBE-D3. None of those adsorbates had Zn, so this case counts as unchecked. In 76 adsorptions of molecules on silicon and, less often, its oxide and nitride, mostly weak ones, the mean differences from our values corrected to CCSD(T) were 8% (0.05 eV) for r²SCAN+rVV10, 10% for rev-vdW-DF2, 12% for ωB97M-V, 15% for RPBE-D3 and 17% for HSE06-D3. In 70 random cases, two searches that were at least as thorough as this one differed by over 0.05 eV in five (by up to 1.2 eV, or about 50%), and in a sixth only one of them found a minimum with the molecule whole. So a lower structure is missed in a few per cent or more. In 25 cases, 1.3 to 2 times the area moved the energy by 0.02 eV on average (1%), and 0.19 at most. In 27 cases on nine crystalline faces, a slab half as thick again moved it by 0.01 eV on average (1%) and 0.08 at most, but on rutile TiO₂(110) the thickness moved it by up to 0.3 eV (12%).", "adsorption_energy_eV": {"r²SCAN+rVV10": -0.48, "rev-vdW-DF2": -0.44, "RPBE-D3": -0.5, "HSE06-D3": -0.52, "ωB97M-V": -0.55}, "agreement": "The 5 functionals agree on the sign. They span 0.11 eV, or 23% of r²SCAN+rVV10's value.", "in_r²SCAN+rVV10": {"geometry": {"about": "A bond here is a distance within 0.4 Å of the sum of two covalent radii, or 0.3 Å with H.", "binding": "No atom of it is within bonding distance of the surface, and it has no ordinary hydrogen bond.", "pair_that_comes_nearest_to_a_bond_ang": {"adsorbate Zn to surface N": 3.33}, "height_of_its_lowest_Zn_over_the_outermost_B_and_N_ang": 3.31, "largest_move_in_the_slab_but_for_H_ang": {"N": 0.02}, "shortest_distance_to_its_periodic_images_ang": 4.74}, "parts_of_the_energy_eV": {"straining_the_slab": 0.0, "straining_the_adsorbate": 0.01, "between_its_periodic_images_without_the_slab": 0.0, "joining_the_two_in_those_shapes": -0.49}, "rVV10's_term_within_the_whole_eV": -0.3, "bader_charges_e": {"net_on_the_adsorbate's_atoms": -0.01}, "dipole_of_the_free_adsorbate_debye": 0.04, "shift_of_the_vacuum_level_on_adsorption_eV": 0.04, "structure": {"about": "In Å, from the slab's nearest atom, with z along the outward normal.", "cell_ang": [[12.503, 0.0, 0.0], [-6.251, 10.828, 0.0], [0.0, 0.0, 24.0]], "adsorbate": ["Zn -2.73 1.58 3.33", "C 0.13 2.18 3.44", "C -0.88 1.02 3.42", "H 1.17 1.81 3.42", "H 0.01 2.85 2.59", "H 0.03 2.79 4.34", "H -0.75 0.40 4.31", "H -0.67 0.36 2.57", "C -5.59 1.00 3.49", "C -4.58 2.14 3.40", "H -5.45 0.40 4.39", "H -6.62 1.36 3.50", "H -5.51 0.31 2.64", "H -4.80 2.78 2.54", "H -4.68 2.79 4.28"], "nearest_atoms_of_the_slab": ["B 0.00 0.00 0.00", "B -5.00 0.00 0.00", "B -3.75 2.17 -0.01", "N -1.25 -0.72 0.00", "N -3.75 3.61 0.00", "N 0.00 1.44 -0.01", "N -5.00 1.44 -0.02", "N -6.25 -0.72 0.01", "B 1.25 2.17 0.01", "B -1.25 2.17 0.00", "N 1.25 3.61 0.01", "N -1.25 3.61 0.02", "B 0.00 4.33 0.02", "B -5.00 4.33 0.01", "B -6.25 2.17 0.00", "N -6.25 3.61 0.01", "B -2.50 0.00 0.01", "B -7.50 0.00 0.02", "N -3.75 -0.72 0.02", "N -2.50 1.44 0.01", "N 1.25 -0.72 0.01", "N -7.50 1.44 0.01", "B -1.25 -2.17 0.02", "N 2.50 1.44 0.02", "B -6.25 -2.17 0.02", "B -2.50 4.33 0.02", "B 2.50 4.33 0.03", "N 0.00 5.77 0.03"]}}, "orbital_levels_from_the_vacuum_eV": {"about": "A thin slab's edges differ from a thick crystal's, and may be those of either face. An empty level within 1.2 eV of the vacuum is left out.", "r²SCAN+rVV10": {"clean_slab_over_the_whole_zone": {"highest_filled": -6.03}, "free_adsorbate": {"highest_filled": -5.64}, "clean_slab_on_the_mesh": {"highest_filled": -6.44}, "with_the_adsorbate_on_the_mesh": {"highest_filled": -5.62, "shares_of_those_on_the_adsorbate": [0.99]}}, "HSE06": {"clean_slab_over_the_whole_zone": {"highest_filled": -6.57}, "free_adsorbate": {"highest_filled": -6.17}, "clean_slab_on_the_mesh": {"highest_filled": -7.0}, "with_the_adsorbate_on_the_mesh": {"highest_filled": -6.12, "shares_of_those_on_the_adsorbate": [0.99]}}}, "runs_below": "They are those on the slab with its adsorbate, and any that ran out of memory. The references' had like inputs, and are left out with their warnings. The first steps were stopped after six on purpose, which the DFT code can call a failure.", "run_times": ["run in the DFT code that needed more memory: 34 s on 8 vCPUs (AMD EPYC).", "relaxations with a learned potential, and not DFT (65 atoms): 23 s on one shared H100.", "search for poses with the learned potential PET-MAD-S 1.6.0 and D3 (65 atoms): 1,170 s on 16 vCPUs (AMD EPYC).", "r²SCAN+rVV10 first steps from several poses in the DFT code, 3 runs (65 atoms): 134 to 339 s each on 8 vCPUs (AMD EPYC, Intel Xeon).", "r²SCAN+rVV10 relaxation, 2 runs (65 atoms): 18 to 208 s each on 8 vCPUs (AMD EPYC, Intel Xeon).", "r²SCAN+rVV10 single point, 2 runs (65 atoms): 82 to 100 s each on 8 vCPUs (AMD EPYC).", "rev-vdW-DF2 and RPBE single points (65 atoms): 29 s on 8 vCPUs (AMD EPYC).", "HSE06 single point (65 atoms): 18 s on one H200.", "ωB97M-V single point (65 atoms): 15 s on one H200."]}